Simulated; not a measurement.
{"formula": "BeCl2", "space_group": "Ibam", "property": "relaxed structure and ground state", "method": {"name": "vdW-DF2", "program": "VASP 6.6.1", "in_general": "The crystal is relaxed with density functional theory in VASP, a plane-wave PAW code, using vdW-DF2, a nonlocal van der Waals functional, with spin. DFT starts from a learned potential's guess (PET-MAD or PET-OMat) where that lies near the starting structure, and from the starting structure too where the guess goes far. A few collinear magnetic orders are tried wherever a moment survives, and the relaxation keeps the starting symmetry unless such an order lowers it. All this is at 0 K, for perfectly ordered crystals, without zero-point energy, spin–orbit coupling or a Hubbard U. VASP gives the energies, forces and stresses, and our own optimiser moves the atoms and the cell, with the stress corrected for the finite cutoff."}, "structure": {"cell": {"a": 5.263, "b": 9.848, "c": 5.334}, "sites": [["Be", "4a", 0, 0, 0.25], ["Cl", "8j", 0.2099, 0.1125, 0]], "relaxed_in": "vdW-DF2", "starting_structure": "a measured one from the Crystallography Open Database", "before_relaxation": {"space_group": "Ibam", "cell": {"a": 5.285, "b": 9.807, "c": 5.227}, "sites": [["Be", "4a", 0, 0, 0.25], ["Cl", "8j", 0.207, 0.1117, 0]]}}, "values": {"volume_Å3_per_atom": 23.04, "density_g_per_cm3": 1.92, "formation_energy_eV_per_atom": -1.679, "band_gap_eV": 6.14, "least_direct_gap_eV": 6.39, "magnetic_order": "none"}, "measured": ["Measured at an unlisted temperature: a = 5.285 Å, b = 9.807 Å and c = 5.227 Å (Zhurnal Neorganicheskoi Khimii 45, 1619, 2000; COD 1526848). The relaxed volume is 2.0% larger. In the measured cell, the relaxed fractional coordinates put every atom within 0.02 Å of its measured place."], "notes_on_the_results": {"notes": ["Relaxed BeCl₂: space group Ibam, 6 atoms in the primitive cell, 23.04 Å³ per atom, 1.92 g/cm³", "Neighbours: Be has 4 Cl at 2.06 Å [BeCl₄ tetrahedron, angles 99 to 115°]. Cl has 2 Be at 2.06 Å (81° apart). The shortest Be–Be distance is 2.67 Å.", "The strongest bonds, judged by their lengths, form chains, and the shortest contact between those is Cl–Cl at 3.77 Å.", "Formation energy: −1.679 eV per atom, from hcp Be (space group P6_3/mmc) and Cl₂ molecules.", "Magnetism: no moments survive from a start with parallel spins.", "Band gap (vdW-DF2): 6.14 eV, indirect, from a point near k = (0.53, 0, 0) to Γ. The least direct gap is 6.39 eV, at Γ. Here k is in the reciprocal axes of the conventional cell."]}, "run_times": {"this_calculation": ["VASP, vdW-DF2 single point (6 atoms, 32 k-points, spin-polarised, light settings): 25 s on 16 vCPUs (AMD EPYC).", "The learned potential PET-OMat, finite-difference Hessian to precondition DFT's relaxation, 2 runs (6 atoms): 9 s each on 4 vCPUs (Intel Xeon).", "VASP, vdW-DF2 relaxation, 2 runs (6 atoms): 92 s (32 k-points, 7 steps) and 94 s (128 k-points, 5 steps) on 16 vCPUs (AMD EPYC).", "VASP, vdW-DF2 single point with band energies (6 atoms, 72 k-points, bands at 106 k-points): 34 s on 16 vCPUs (AMD EPYC).", "Together these used 67 vCPU-minutes."]}}